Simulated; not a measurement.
{"material": "Ca₀.₅Pb₀.₅TiO₃/YScO₃ on KTaO₃(001)", "family": "junctions of perovskite oxides", "design": {"substrate": "KTaO3", "face": "001", "first": "Ca0.5Pb0.5TiO3", "second": "YScO3"}, "junction": "Ca₀.₅Pb₀.₅TiO₃/YScO₃ on KTaO₃(001)", "structure": "perovskite", "substrate": "KTaO₃", "face": "(001)", "method": {"program": "dft", "version": "0.2.0 for most permittivities and relaxations of superlattices", "settings": "PAW at 520 eV. Each layer is relaxed in r²SCAN as a strained bulk crystal. Its band edges are those of a dielectric-dependent hybrid, which is PBE0 with its share of exact exchange set once to the inverse of the layer's electronic permittivity in r²SCAN. r²SCAN adds the shifts from a finer k-mesh and from spin–orbit coupling. The potentials at the atoms of an r²SCAN superlattice line up the two layers, whose middles are held while the interfaces relax, and the barriers are the mean of its two interfaces'."}, "check_against_measurements": {"summary": "The barrier for holes was compared with five measured junctions (Schafranek et al., 2011; Treske et al., 2015; Baniecki et al., 2017; Kim et al., 2019; Hoffmann et al., 2026), which are too few for a verdict. Two of the five are photoemission values that their authors think 0.3 and 0.4 eV too small, and two more junctions were left out since laboratories disagree. Its mean error was 0.58 eV in a value, more than the measured values' mean size of 0.34 eV, and 0.43 eV in a change between two junctions, which beats predicting no change (0.73 eV) only through one of the five. Two barriers calculated as 1.1 eV were measured as 0.16 and 0.30 eV, and one calculated as −0.54 eV as 0.15 eV. HSE06, which hadn't been chosen beforehand, did better on the same five, with 0.37 eV in a value and 0.16 eV in a change. The barrier for electrons did worse than predicting no change, with a mean error of 1.2 eV on six junctions, whose values were derived from valence offsets and gaps, or from tunnelling fits that their authors call underestimates (Kim et al., 2017 and 2019; Cho et al., 2021). Alloys and the gaps are unchecked.", "properties": {"barrier for holes": {"bar": "missed, with too few cases, an error in a change of 0.43 eV, against a bar of 0.35 and 0.73 for predicting no change, and an error in a value of 0.58 eV, against a bar of 0.17", "least_change_taken_as_resolved": "0.75 eV"}}, "failed": {"barrier for electrons": "an error in a change of 0.83 eV, against a bar of 0.13 and 0.27 for predicting no change"}}, "warnings": "An alloy is one small ordered cell, the interfaces are undoped, and the atoms don't vibrate. Whether a layer could be grown, or would relax its strain, separate or take another structure, is untested. Each bulk layer keeps a centre of inversion, so a ferroelectric is calculated unpolarised. The superlattice's free planes can polarise. In five junctions with a titanate, barring their moves in the plane changed the r²SCAN line-up by up to 0.05 eV. Relaxed in the DFT code's r²SCAN, eleven alloys' lattice constants lay from 0.1% below to 0.8% above the interpolated ones, so an alloy's strains can be out by that much. Two B cations in equal amounts are in rock-salt order, whose gap may be far from a random alloy's. The layers share an AO plane at one interface and a BO₂ plane at the other, and the barriers are the mean of the two. Those planes leave no charge even where the cations' valences differ, so any electron gas is left out.", "definitions": "The barrier for electrons is the second layer's conduction edge less the first's, and that for holes is the first's valence edge less the second's. Of the four methods, the last is the result, and the only one that the check against measurements speaks of. The substrate only sets the lattice in the plane. Strain is positive under tension, against a lattice that in an alloy is interpolated linearly between calculated ones.", "barriers_from_the_first_layer_into_the_second_eV": {"r²SCAN": {"electrons": 2.517, "holes": 0.637}, "HSE06": {"electrons": 2.627, "holes": 0.953}, "dielectric-dependent hybrid": {"electrons": 2.89, "holes": 1.263}, "that hybrid with spin–orbit coupling": {"electrons": 2.908, "holes": 1.27}}, "calculated_alignment": "straddling (type I)", "layers": [{"material": "Ca₀.₅Pb₀.₅TiO₃", "is_an_ordered_model_of_an_alloy": true, "strains_along_the_cell_vectors_in_the_plane_percent": [2.92, 2.92], "principal_strains_in_the_plane_percent": [2.92, 2.92], "strain_along_the_growth_percent": -1.98, "mean_bonds_A": {"Ti–O": 1.986}, "mean_B_O_B_angles_degrees": {"in the plane": 164.9, "across the plane": 159.3}, "electronic_permittivity_r2scan": 6.62, "share_of_exact_exchange": 0.151, "orbitals_of_the_edges_r2scan": {"valence": {"O 2p": 0.727, "Pb 6s": 0.26, "Pb 6p": 0.009}, "conduction": {"O 2p": 0.024, "Ti 3d": 0.973}}, "gap_eV": {"r²SCAN": 1.597, "HSE06": 2.41, "dielectric-dependent hybrid": 2.379, "that hybrid with spin–orbit coupling": 2.352}, "structure_before_relaxing_A": {"symbols": ["O", "O", "O", "O", "O", "O", "O", "O", "O", "O", "O", "O", "Ti", "Ti", "Ti", "Ti", "Ca", "Pb", "Ca", "Pb"], "cell": [[5.643, 0.0, 0.0], [0.0, 5.643, 0.0], [0.0, 0.0, 7.621329]], "positions": [[1.269675, 1.551825, -0.190536], [4.091175, 1.269675, 0.190536], [1.551825, 4.373325, -0.190536], [4.373325, 4.091175, 0.190536], [0.282145, 0.0, 1.905332], [2.539355, 2.8215, 1.905332], [1.269675, 1.551825, 4.001201], [4.091175, 1.269675, 3.620128], [1.551825, 4.373325, 4.001201], [4.373325, 4.091175, 3.620128], [-0.282145, 0.0, 5.715997], [3.103645, 2.8215, 5.715997], [0.0, 0.0, 0.0], [2.8215, 2.8215, 0.0], [0.0, 0.0, 3.810665], [2.8215, 2.8215, 3.810665], [2.8215, 0.0, 1.905332], [0.0, 2.8215, 1.905332], [2.8215, 0.0, 5.715997], [0.0, 2.8215, 5.715997]]}, "structure_after_relaxing_A": {"symbols": ["O", "O", "O", "O", "O", "O", "O", "O", "O", "O", "O", "O", "Ti", "Ti", "Ti", "Ti", "Ca", "Pb", "Ca", "Pb"], "cell": [[5.643, 0.0, 0.0], [0.0, 5.643, 0.0], [0.0, 0.0, 7.600642]], "positions": [[1.378796, 1.442052, 7.396697], [4.135513, 1.31286, 0.28937], [1.507487, 4.33014, 7.311272], [4.264204, 4.200948, 0.203945], [0.379103, -0.042761, 1.90016], [2.537179, 2.948452, 1.90016], [1.378796, 1.442052, 4.004266], [4.135513, 1.31286, 3.510951], [1.507487, 4.33014, 4.089691], [4.264204, 4.200948, 3.596376], [5.263897, 0.042761, 5.700481], [3.105821, 2.694548, 5.700481], [-0.0, 0.0, 0.0], [2.8215, 2.8215, 0.0], [-0.0, 0.0, 3.800321], [2.8215, 2.8215, 3.800321], [2.83466, -0.117515, 1.90016], [-0.085087, 2.76769, 1.90016], [2.80834, 0.117515, 5.700481], [0.085087, 2.87531, 5.700481]]}}, {"material": "YScO₃", "is_an_ordered_model_of_an_alloy": false, "strains_along_the_cell_vectors_in_the_plane_percent": [1.24, 1.24], "principal_strains_in_the_plane_percent": [1.24, 1.24], "strain_along_the_growth_percent": -0.86, "mean_bonds_A": {"Sc–O": 2.11}, "mean_B_O_B_angles_degrees": {"in the plane": 141.9, "across the plane": 135.8}, "electronic_permittivity_r2scan": 4.36, "share_of_exact_exchange": 0.229, "orbitals_of_the_edges_r2scan": {"valence": {"O 2p": 0.988, "Y 4d": 0.007}, "conduction": {"O 2p": 0.058, "Sc 3d": 0.815, "Y 4d": 0.127}}, "gap_eV": {"r²SCAN": 4.75, "HSE06": 5.99, "dielectric-dependent hybrid": 6.531, "that hybrid with spin–orbit coupling": 6.529}, "structure_before_relaxing_A": {"symbols": ["O", "O", "O", "O", "O", "O", "O", "O", "O", "O", "O", "O", "Sc", "Sc", "Sc", "Sc", "Y", "Y", "Y", "Y"], "cell": [[5.643, 0.0, 0.0], [0.0, 5.643, 0.0], [0.0, 0.0, 7.825024]], "positions": [[1.269675, 1.551825, -0.195621], [4.091175, 1.269675, 0.195621], [1.551825, 4.373325, -0.195621], [4.373325, 4.091175, 0.195621], [0.282156, 0.0, 1.956256], [2.539344, 2.8215, 1.956256], [1.269675, 1.551825, 4.108133], [4.091175, 1.269675, 3.716891], [1.551825, 4.373325, 4.108133], [4.373325, 4.091175, 3.716891], [-0.282156, 0.0, 5.868768], [3.103656, 2.8215, 5.868768], [0.0, 0.0, 0.0], [2.8215, 2.8215, 0.0], [0.0, 0.0, 3.912512], [2.8215, 2.8215, 3.912512], [2.8215, 0.0, 1.956256], [0.0, 2.8215, 1.956256], [2.8215, 0.0, 5.868768], [0.0, 2.8215, 5.868768]]}, "structure_after_relaxing_A": {"symbols": ["O", "O", "O", "O", "O", "O", "O", "O", "O", "O", "O", "O", "Sc", "Sc", "Sc", "Sc", "Y", "Y", "Y", "Y"], "cell": [[5.643, 0.0, 0.0], [0.0, 5.643, 0.0], [0.0, 0.0, 7.814921]], "positions": [[1.086012, 1.742272, 7.306112], [3.907512, 1.079228, 0.508809], [1.735488, 4.563772, 7.306112], [4.556988, 3.900728, 0.508809], [0.724541, 0.324503, 1.95373], [2.096959, 3.146003, 1.95373], [1.086012, 1.742272, 4.41627], [3.907512, 1.079228, 3.398651], [1.735488, 4.563772, 4.41627], [4.556988, 3.900728, 3.398651], [4.918459, -0.324503, 5.861191], [3.546041, 2.496997, 5.861191], [-0.0, 0.0, -0.0], [2.8215, 2.8215, -0.0], [0.0, 0.0, 3.907461], [2.8215, 2.8215, 3.907461], [2.890816, -0.313159, 1.95373], [-0.069316, 2.508341, 1.95373], [2.752184, 0.313159, 5.861191], [0.069316, 3.134659, 5.861191]]}}], "superlattice": {"thicknesses_A": {"Ca₀.₅Pb₀.₅TiO₃": 20.9, "YScO₃": 25.4}, "atoms_held": [1, 3, 6, 8, 11, 14, 17, 20, 23, 26, 29, 31, 34, 36, 39, 42, 45, 48, 51, 53, 56, 59, 63, 66, 70, 73, 76, 79, 82, 85, 89, 92, 95, 98, 102, 105, 108, 111, 115, 118], "structure_before_relaxing_A": {"symbols": ["O", "O", "O", "O", "O", "O", "O", "O", "O", "O", "O", "O", "O", "O", "O", "O", "O", "O", "O", "O", "O", "O", "O", "O", "O", "O", "O", "O", "O", "O", "O", "O", "O", "Ti", "Ti", "Ti", "Ti", "Ti", "Ti", "Ti", "Ti", "Ti", "Ti", "Ti", "Ca", "Ca", "Ca", "Pb", "Pb", "Pb", "Ca", "Ca", "Pb", "Pb", "Pb", "O", "O", "O", "O", "O", "O", "O", "O", "O", "O", "O", "O", "O", "O", "O", "O", "O", "O", "O", "O", "O", "O", "O", "O", "O", "O", "O", "O", "O", "O", "O", "O", "O", "O", "O", "O", "O", "O", "O", "Sc", "Sc", "Sc", "Sc", "Sc", "Sc", "Sc", "Sc", "Sc", "Sc", "Sc", "Sc", "Sc", "Y", "Y", "Y", "Y", "Y", "Y", "Y", "Y", "Y", "Y", "Y", "Y", "Y"], "cell": [[5.643, 0.0, 0.0], [0.0, 5.643, 0.0], [0.0, 0.0, 46.300259]], "positions": [[1.378796, 1.442052, 46.096314], [1.378796, 1.442052, 7.396697], [1.378796, 1.442052, 14.997339], [4.135513, 1.31286, 7.890012], [4.135513, 1.31286, 15.490654], [1.507487, 4.33014, 46.010889], [1.507487, 4.33014, 7.311272], [1.507487, 4.33014, 14.911914], [4.264204, 4.200948, 7.804587], [4.264204, 4.200948, 15.405229], [0.379103, 5.600239, 1.90016], [0.379103, 5.600239, 9.500802], [0.379103, 5.600239, 17.101444], [2.537179, 2.948452, 1.90016], [2.537179, 2.948452, 9.500802], [2.537179, 2.948452, 17.101444], [1.378796, 1.442052, 4.004266], [1.378796, 1.442052, 11.604908], [1.378796, 1.442052, 19.20555], [4.135513, 1.31286, 3.510951], [4.135513, 1.31286, 11.111593], [4.135513, 1.31286, 18.712235], [1.507487, 4.33014, 4.089691], [1.507487, 4.33014, 11.690333], [1.507487, 4.33014, 19.290975], [4.264204, 4.200948, 3.596376], [4.264204, 4.200948, 11.197018], [4.264204, 4.200948, 18.79766], [5.263897, 0.042761, 5.700481], [5.263897, 0.042761, 13.301123], [3.105821, 2.694548, 5.700481], [3.105821, 2.694548, 13.301123], [3.105821, 2.694548, 20.901765], [-0.0, -0.0, 0.0], [-0.0, -0.0, 7.600642], [-0.0, -0.0, 15.201284], [2.8215, 2.8215, 7.600642], [2.8215, 2.8215, 15.201284], [-0.0, -0.0, 3.800321], [-0.0, -0.0, 11.400963], [-0.0, -0.0, 19.001605], [2.8215, 2.8215, 3.800321], [2.8215, 2.8215, 11.400963], [2.8215, 2.8215, 19.001605], [2.83466, 5.525485, 1.90016], [2.83466, 5.525485, 9.500802], [2.83466, 5.525485, 17.101444], [5.557913, 2.76769, 1.90016], [5.557913, 2.76769, 9.500802], [5.557913, 2.76769, 17.101444], [2.80834, 0.117515, 5.700481], [2.80834, 0.117515, 13.301123], [0.085087, 2.87531, 5.700481], [0.085087, 2.87531, 13.301123], [0.085087, 2.87531, 20.901765], [1.086012, 1.742272, 22.346687], [1.086012, 1.742272, 30.161608], [1.086012, 1.742272, 37.976529], [3.907512, 1.079228, 23.364305], [3.907512, 1.079228, 31.179226], [3.907512, 1.079228, 38.994147], [3.907512, 1.079228, 0.508809], [1.735488, 4.563772, 22.346687], [1.735488, 4.563772, 30.161608], [1.735488, 4.563772, 37.976529], [4.556988, 3.900728, 23.364305], [4.556988, 3.900728, 31.179226], [4.556988, 3.900728, 38.994147], [4.556988, 3.900728, 0.508809], [0.724541, 0.324503, 24.809226], [0.724541, 0.324503, 32.624147], [0.724541, 0.324503, 40.439068], [2.096959, 3.146003, 24.809226], [2.096959, 3.146003, 32.624147], [2.096959, 3.146003, 40.439068], [1.086012, 1.742272, 27.271766], [1.086012, 1.742272, 35.086687], [1.086012, 1.742272, 42.901608], [3.907512, 1.079228, 26.254147], [3.907512, 1.079228, 34.069068], [3.907512, 1.079228, 41.883989], [1.735488, 4.563772, 27.271766], [1.735488, 4.563772, 35.086687], [1.735488, 4.563772, 42.901608], [4.556988, 3.900728, 26.254147], [4.556988, 3.900728, 34.069068], [4.556988, 3.900728, 41.883989], [4.918459, 5.318497, 20.901766], [4.918459, 5.318497, 28.716687], [4.918459, 5.318497, 36.531608], [4.918459, 5.318497, 44.346529], [3.546041, 2.496997, 28.716687], [3.546041, 2.496997, 36.531608], [3.546041, 2.496997, 44.346529], [-0.0, -0.0, 22.855496], [-0.0, -0.0, 30.670417], [-0.0, -0.0, 38.485338], [2.8215, 2.8215, 22.855496], [2.8215, 2.8215, 30.670417], [2.8215, 2.8215, 38.485338], [2.8215, 2.8215, -0.0], [-0.0, -0.0, 26.762957], [-0.0, -0.0, 34.577878], [-0.0, -0.0, 42.392799], [2.8215, 2.8215, 26.762957], [2.8215, 2.8215, 34.577878], [2.8215, 2.8215, 42.392799], [2.890816, 5.329841, 24.809226], [2.890816, 5.329841, 32.624147], [2.890816, 5.329841, 40.439068], [5.573684, 2.508341, 24.809226], [5.573684, 2.508341, 32.624147], [5.573684, 2.508341, 40.439068], [2.752184, 0.313159, 20.901766], [2.752184, 0.313159, 28.716687], [2.752184, 0.313159, 36.531608], [2.752184, 0.313159, 44.346529], [0.069316, 3.134659, 28.716687], [0.069316, 3.134659, 36.531608], [0.069316, 3.134659, 44.346529]]}, "structure_after_relaxing_A": {"symbols": ["O", "O", "O", "O", "O", "O", "O", "O", "O", "O", "O", "O", "O", "O", "O", "O", "O", "O", "O", "O", "O", "O", "O", "O", "O", "O", "O", "O", "O", "O", "O", "O", "O", "Ti", "Ti", "Ti", "Ti", "Ti", "Ti", "Ti", "Ti", "Ti", "Ti", "Ti", "Ca", "Ca", "Ca", "Pb", "Pb", "Pb", "Ca", "Ca", "Pb", "Pb", "Pb", "O", "O", "O", "O", "O", "O", "O", "O", "O", "O", "O", "O", "O", "O", "O", "O", "O", "O", "O", "O", "O", "O", "O", "O", "O", "O", "O", "O", "O", "O", "O", "O", "O", "O", "O", "O", "O", "O", "O", "Sc", "Sc", "Sc", "Sc", "Sc", "Sc", "Sc", "Sc", "Sc", "Sc", "Sc", "Sc", "Sc", "Y", "Y", "Y", "Y", "Y", "Y", "Y", "Y", "Y", "Y", "Y", "Y", "Y"], "cell": [[5.643, 0.0, 0.0], [0.0, 5.643, 0.0], [0.0, 0.0, 46.300259]], "positions": [[1.070346, 1.540408, 45.792728], [1.378796, 1.442052, 7.396697], [1.450512, 1.303294, 15.000117], [4.135513, 1.31286, 7.890012], [4.225995, 1.358983, 15.453448], [1.583752, 4.435954, 45.761215], [1.507487, 4.33014, 7.311272], [1.456271, 4.206179, 14.932648], [4.264204, 4.200948, 7.804587], [4.171558, 4.255821, 15.4079], [0.399914, 5.625076, 1.850477], [0.379103, 5.600239, 9.500802], [0.372799, 5.514812, 17.101282], [2.506768, 3.03097, 1.952356], [2.537179, 2.948452, 9.500802], [2.533659, 2.770994, 17.105761], [1.375503, 1.491985, 4.007219], [1.378796, 1.442052, 11.604908], [1.280504, 1.450513, 19.284203], [4.069545, 1.285792, 3.523626], [4.135513, 1.31286, 11.111593], [4.066975, 1.206097, 18.687616], [1.518427, 4.423608, 4.095341], [1.507487, 4.33014, 11.690333], [1.696391, 4.430583, 19.342665], [4.339752, 4.191498, 3.601955], [4.264204, 4.200948, 11.197018], [4.349182, 4.11408, 18.740424], [5.265003, 0.093356, 5.702797], [5.263897, 0.042761, 13.301123], [3.109165, 2.765411, 5.71177], [3.105821, 2.694548, 13.301123], [3.248537, 2.587387, 20.817268], [-0.143662, 0.006866, -0.041716], [0.0, 0.0, 7.600642], [-0.03055, 0.161728, 15.212108], [2.8215, 2.8215, 7.600642], [2.830764, 2.974742, 15.199005], [0.033403, -0.145595, 3.800093], [0.0, 0.0, 11.400963], [-0.115692, 0.176171, 19.020137], [2.848938, 2.650289, 3.78635], [2.8215, 2.8215, 11.400963], [2.872717, 3.036258, 19.011911], [2.791076, 5.412797, 2.052181], [2.83466, 5.525485, 9.500802], [2.710798, 5.896728, 17.022487], [5.653271, 2.702614, 1.907736], [5.557913, 2.76769, 9.500802], [5.634071, 3.023215, 17.052664], [2.842316, -0.005687, 5.753296], [2.80834, 0.117515, 13.301123], [0.07984, 2.777943, 5.716596], [0.085087, 2.87531, 13.301123], [0.092587, 2.978281, 20.949797], [1.275501, 1.62697, 22.429819], [1.086012, 1.742272, 30.161608], [1.080469, 1.742853, 37.973572], [4.056593, 1.167856, 23.35941], [3.907512, 1.079228, 31.179226], [3.901244, 1.081559, 38.9808], [3.897668, 0.926894, 0.276959], [1.911801, 4.65194, 22.440955], [1.735488, 4.563772, 30.161608], [1.725698, 4.561593, 37.972566], [4.584577, 3.957491, 23.426683], [4.556988, 3.900728, 31.179226], [4.536334, 3.915198, 39.018496], [4.59957, 3.903251, 0.138347], [0.762904, 0.313515, 24.838776], [0.724541, 0.324503, 32.624147], [0.731529, 0.331258, 40.432932], [2.114157, 3.162841, 24.819849], [2.096959, 3.146003, 32.624147], [2.083624, 3.146358, 40.435946], [1.094462, 1.744501, 27.269304], [1.086012, 1.742272, 35.086687], [1.085536, 1.734307, 42.918341], [3.934719, 1.094464, 26.233078], [3.907512, 1.079228, 34.069068], [3.932104, 1.095765, 41.838476], [1.729047, 4.549899, 27.309969], [1.735488, 4.563772, 35.086687], [1.740395, 4.565651, 42.893238], [4.573174, 3.899453, 26.282998], [4.556988, 3.900728, 34.069068], [4.565452, 3.8972, 41.928734], [5.049144, 5.636999, 20.858766], [4.917076, 5.323811, 28.723754], [4.918459, 5.318497, 36.531608], [4.962109, 5.389375, 44.352535], [3.550555, 2.494124, 28.720622], [3.546041, 2.496997, 36.531608], [3.496958, 2.472385, 44.315169], [0.093197, -0.032931, 22.895937], [0.0, 0.0, 30.670417], [-0.00341, 0.004461, 38.481407], [2.856049, 2.847064, 22.905526], [2.8215, 2.8215, 30.670417], [2.811082, 2.821569, 38.483367], [2.832874, 2.833692, -0.065421], [0.016441, -0.006129, 26.775725], [0.0, 0.0, 34.577878], [0.010683, 0.00897, 42.374009], [2.830749, 2.836764, 26.77195], [2.8215, 2.8215, 34.577878], [2.801135, 2.804425, 42.379922], [2.940266, 5.361882, 24.752647], [2.890816, 5.329841, 32.624147], [2.893951, 5.328703, 40.432535], [5.581239, 2.490724, 24.853733], [5.573684, 2.508341, 32.624147], [5.552458, 2.510142, 40.446389], [2.747061, 0.35353, 20.874006], [2.754255, 0.314315, 28.725695], [2.752184, 0.313159, 36.531608], [2.693801, 0.282724, 44.397589], [0.075363, 3.138604, 28.715006], [0.069316, 3.134659, 36.531608], [0.032092, 3.1457, 44.355663]]}}, "run_times": ["r²SCAN relaxation of a strained layer in the DFT code, 4 runs (20 atoms): 54 to 103 s each on 16 vCPUs (Intel Xeon).", "r²SCAN bands and permittivity of a strained layer in the DFT code, 2 runs (20 atoms): 93 to 141 s each on 16 vCPUs (Intel Xeon).", "r²SCAN, HSE06, dielectric-dependent hybrid and spin–orbit levels of a strained layer in the DFT code, 2 runs (20 atoms): 105 to 294 s each on 16 vCPUs (AMD EPYC, Intel Xeon).", "r²SCAN relaxation of the superlattice (120 atoms): 389 s on 16 vCPUs (Intel Xeon)."]}